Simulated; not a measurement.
{"formula": "CuIrTaO6", "space_group": "Pc", "property": "altermagnetism and spin splitting", "method": {"name": "r²SCAN+U (U = 3 eV on Cu)", "program": "dft", "known_error": "Its classing of a given order agreed with a second analysis for all 137 antiferromagnets in our tests, so it is as sure as the calculated order and structure."}, "notes": ["These values belong to the calculated collinear order, which may well not be the real one, and another order would have others.", "The values leave out spin–orbit coupling.", "The remaining notes are on the crystal's structure and ground state.", "The magnetic orders were compared without spin–orbit coupling, which is strong on Ir, and can change which is lowest.", "r²SCAN+U can choose the wrong magnetic order, or give one to a crystal that really has none.", "Where Cu is beyond divalent, the gap and the moments can be false: r²SCAN with a U gave both to LaCuO₃, whose films are paramagnetic metals (Wang et al., arXiv:2504.07369, 2025).", "With a U, an order of the d orbitals can distort a crystal far more than it really does."], "caution": "The crystal's structure or ground state is in some doubt; see the notes after the results.", "values": {"is_altermagnet": false, "largest_spin_moment_within_a_sphere_μB": 0.71, "best_other_order_less_best_altermagnet_meV_per_magnetic_atom": -6.6}, "structure": {"cell": {"a": 4.602, "b": 4.609, "c": 10.313, "beta": 115.5}, "sites": [["Cu", "2a", 0, 0.2477, 0], ["Ir", "2a", 0.3329, 0.2399, 0.3361], ["Ta", "2a", 0.6658, 0.2591, 0.6651], ["O", "2a", 0.0334, 0.056, 0.8288], ["O", "2a", 0.305, 0.4476, 0.5024], ["O", "2a", 0.3841, 0.0323, 0.1824], ["O", "2a", 0.608, 0.4758, 0.82], ["O", "2a", 0.6988, 0.0553, 0.5026], ["O", "2a", 0.9761, 0.4315, 0.174]], "relaxed_in": "r²SCAN+U (U = 3 eV on Cu)", "starting_structure": "a calculated one from the Alexandria database"}, "ground_state": {"method": "r²SCAN+U", "program": "dft", "energy_above_hull_meV_per_atom": 71, "magnetic_order": "antiferromagnetic"}, "notes_on_the_results": {"notes": ["In the calculated order, spins are parallel out to 3.13 Å, and opposed in all of the Cu–Ir pairs at 3.53 Å and in none at 3.59 Å. The real crystal's pattern can be another.", "It isn't an altermagnet, since a translation takes one spin's atoms to the other's, which makes the two spins' bands the same at every k-point. Of the orders that were searched, the best altermagnet lies 6.6 meV per Cu or Ir atom higher. That compares the best order of each sort on the structure and k-points of the search's rougher runs, and so leaves out what each gains by relaxing.", "The remaining notes are on the crystal's structure and ground state.", "The crystal's relaxation began in space group P4_2nm with 18 atoms in the primitive cell, and didn't keep that symmetry.", "The ground state's band edges weren't searched for again with spin–orbit coupling, so its gap with that may be too wide.", "The crystal has moments on Ir, which has no U, and in our tests on such compounds the gap in r²SCAN+U was typically a third of HSE06's."]}}